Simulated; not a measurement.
{"formula": "TlNiF3", "space_group": "P6_3/mmc", "property": "orbital make-up of the electronic states", "method": {"name": "r²SCAN+U (U = 2.4 eV on Ni), with Löwdin's projections of the states", "program": "our DFT code", "known_error": "In our tests on eleven compounds of Cr to Ni, VASP's U, which acts on other orbitals than our DFT code's, gave the d states 1 to 9 points more of the valence edge, in one made the lowest empty state another band's, and moved the d states' centre up by up to 0.4 eV and the anion's p down by up to 0.6 in the five where those were compared, while another choice of orbitals often changes a share by 10 to 60% of itself."}, "notes": ["Our DFT code projects the states on free atoms' orbitals, made orthogonal by Löwdin's method, and our own script averages over energy, so counts and shares are approximate.", "A shell's centre is the mean energy of the middle 80% of its filled states, over all its element's atoms, and its marks are the means around their 10% and 90% points. Its count includes its share of the bonds, so a formally empty shell has one too.", "What a shell has below the lowest energy that is counted, as in the 2s bands of N, O and F, is left out, so its count can be short.", "Energies are from the valence-band top, and states are counted down to −12 eV, or −17 for Tl 6s. A shell may have gaps between its marks, so its centre is a mean and needn't be a level. Weight in a distant band can pull a mark far out, and the centre too.", "The U lowers the filled states of the shell that it acts on and raises the empty ones, so these figures depend on its size.", "The shares of the highest filled and the lowest empty state are means over any states that are degenerate with them. Those within 0.3 eV can differ, since a flatter band nearby can outweigh that state.", "The rest of the states lies in shells that aren't named, such as most elements' outer s, or in no orbital, as between the atoms. Most metals' empty p shells aren't projected on, so their neighbours' counts and shares take in part of that weight.", "These states are calculated without spin–orbit coupling, which would split Tl 6p.", "The remaining notes are on the crystal's structure and ground state.", "In our tests on five chlorides and bromides, the gap in r²SCAN with a U was up to 1.5 eV too narrow. We have tested no fluoride, whose gap may be several eV too narrow.", "r²SCAN+U can choose the wrong magnetic order, or give one to a crystal that really has none."], "values": {"filled_shells": {"Tl 6s": {"electrons_per_atom": 1.9, "centre_eV": -1.81, "lower_mark_eV": -5.0, "upper_mark_eV": -0.2}, "Tl 6p": {"electrons_per_atom": 0.5, "centre_eV": -3.45, "lower_mark_eV": -4.9, "upper_mark_eV": -1.2}, "Ni 3d": {"electrons_per_atom": 8.1, "centre_eV": -2.22, "lower_mark_eV": -5.2, "upper_mark_eV": -0.8}, "F 2p": {"electrons_per_atom": 5.7, "centre_eV": -3.16, "lower_mark_eV": -5.1, "upper_mark_eV": -1.2}}, "shares_within_0.3_eV_of_the_valence_band_top_percent": {"Tl 6s": 45, "F 2p": 41, "Ni 3d": 12, "Tl 6p": 1, "the rest": 1}, "shares_within_0.3_eV_of_the_conduction_band_bottom_percent": {"Ni 3d": 74, "Tl 6p": 12, "F 2p": 4, "Tl 6s": 1, "the rest": 8}, "shares_of_the_highest_filled_state_percent": {"Tl 6s": 44, "F 2p": 42, "Ni 3d": 13, "the rest": 1}, "shares_of_the_lowest_empty_state_percent": {"Ni 3d": 62, "Tl 6p": 22, "F 2p": 2, "Tl 6s": 1, "the rest": 13}, "other_spins_edge_below_the_valence_band_top_eV": 0.03, "other_spins_edge_above_the_conduction_band_bottom_eV": 0.04, "top_and_bottom_have_opposite_spins": false}, "structure": {"cell": {"a": 5.857, "c": 14.327}, "sites": [["Tl", "2b", 0, 0, 0.25], ["Tl", "4f", "1/3", "2/3", 0.0949], ["Ni", "2a", 0, 0, 0], ["Ni", "4f", "1/3", "2/3", 0.6545], ["F", "6h", 0.5183, 0.0366, 0.25], ["F", "12k", 0.1658, 0.3316, 0.5794]], "relaxed_in": "r²SCAN+U (U = 2.4 eV on Ni)", "starting_structure": "a calculated one from the Materials Cloud three-dimensional crystals database, as copied in the data set Massive Atomic Diversity"}, "ground_state": {"method": "r²SCAN+U", "program": "our DFT code", "energy_above_hull_meV_per_atom": 0, "magnetic_order": "ferrimagnetic"}, "run_times": {"this_property": ["Our DFT code, r²SCAN+U single point with density of states (30 atoms, 75 k-points, 484-point k-mesh for the density of states, spin-polarised): 73 s on 16 vCPUs (AMD EPYC)."]}}